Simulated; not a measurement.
{"formula": "SrZn2InSn", "space_group": "I4mm", "property": "optical response and colour of a metal", "method": {"name": "r²SCAN", "program": "dft", "known_error": "In our tests on 21 metals, its reflectance near 633 nm missed the measured one by 4 percentage points in the median, but by 19 to 28 in copper, TiN and AuAl₂, and in an earlier test by 38 in VN."}, "notes": ["The spectrum is that of independent particles, without local fields or spin–orbit coupling. The free electrons' damping isn't calculated, but taken as 0.1 eV. The transitions between bands are smeared by 0.1 eV, and their lifetimes, which would smooth peaks and dips, are left out.", "A reflectance is a flat surface's at normal incidence, and the colour is that of its mirror reflection in daylight. They and ε are means over polarisations. The film is free-standing and has that mean ε, and the sunlight is AM1.5G. The sphere is far smaller than the wavelength, and a value for a range is a mean over photon energy.", "The lowest plasmon is taken as the first energy at which ε₁ rises through zero with an ε₂ under 2, or under 5 if that zero is sharp. The strongest peak of energy loss can lie far higher. Over 8 eV ε₁ often grazes zero, so the plasmon can be many eV wide, and another zero could have counted. Its energy hasn't been tested against measurement."], "values": {"unscreened_plasma_energy_of_free_electrons_eV": 4.67, "least_unscreened_plasma_energy_over_polarisations_eV": 3.13, "polarisation_of_plasmon_and_onset": "across c", "lowest_plasmon_eV": 11.54, "interband_onset_eV": null, "reflectance_percent": {"450 nm": 59, "550 nm": 58, "633 nm": 54, "650 nm": 53}, "permittivity_at_633_nm": {"ε1": 5.3, "ε2": 24}, "interband_ε2": {"0.5 eV": 22, "0.75 eV": 16, "1 eV": 13, "1.25 eV": 21, "1.5 eV": 24, "2 eV": 24, "3 eV": 17, "5 eV": 4.8}, "colour_CIELAB": {"L*": 80, "a*": -1, "b*": -2, "C*": 2}, "sunlight_absorbed_by_an_opaque_piece_percent": 43, "daylight_through_a_10_nm_film_percent": 18, "width_of_hyperbolic_range_eV": 0.22, "absorption_of_a_small_sphere_in_water_um2_per_um3": {"400 to 700 nm": 12, "700 to 1350 nm": 6.3}, "mean_interband_ε2_from_800_to_2500_nm": 18}, "structure": {"cell": {"a": 4.541, "c": 11.777}, "sites": [["Sr", "2a", 0, 0, 0], ["Zn", "4b", 0, 0.5, 0.2482], ["In", "2a", 0, 0, 0.6223], ["Sn", "2a", 0, 0, 0.3794]], "relaxed_in": "r²SCAN", "starting_structure": "a calculated one from the Open Quantum Materials Database"}, "ground_state": {"method": "r²SCAN", "program": "dft", "energy_above_hull_meV_per_atom": 41, "magnetic_order": "none"}, "notes_on_the_results": {"notes": ["The free electrons' plasma energy is 4.67 eV (5.3 across c and 3.1 along c). The plasmon is given for light polarised across c, where the crystal conducts best. That polarisation's ε₁ first rises through zero at 1.27 eV, but with an ε₂ of 12 that is too damped to count as a plasmon. The lowest zero that is sharp, or has little loss, is the plasmon at 11.54 eV.", "Up to 8 eV, the mean ε₂ of the transitions between bands has a local peak of 26 at 2.1 eV. For light polarised across c, the ε₂ of the transitions between bands is already over 1 at 0.3 eV, the lowest energy that is looked at, so no onset is given. A clear window, in which it stays under 1 just above the plasmon, is looked for only where the plasmon lies under 5 eV.", "At 633 nm, by axis, ε is 9.5 + 21i across c and −3.1 + 31i along c. Depending on the polarisation, it reflects 49% across c and 62% along c, a contrast of 13 points.", "Between 0.5 and 5 eV, a small sphere of it in water absorbs with its most prominent peak at 1.19 eV, where its cross-section for each volume is 7.8 μm² per μm³ and ε is −2.8 + 12i for the polarisation that absorbs most. By 5 eV that cross-section has risen further, to 101. The sphere's plasmon needs ε₁ near −3.5 and a small ε₂.", "From 0.80 eV to 1.02 eV the crystal is hyperbolic: ε₁ is negative for one polarisation and positive for another, and in both larger in size than ε₂. The loss matters least at 0.93 eV, where ε is −20 + 15i across c and 26 + 19i along c. Its lower end is set by the positive ε₁, and just beyond it ε is 20 + 20i along c. Its upper end is set by the negative ε₁, and just beyond it ε is −12 + 12i across c."]}, "run_times": {"this_property": ["r²SCAN single point with independent-particle optics (5 atoms, 512 k-points, 71 bands, k·p interpolation between the k-points): 56 s on 4 vCPUs (AMD EPYC)."]}}